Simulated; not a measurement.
{"formula": "MgAg2Al", "space_group": "Fm-3m", "property": "optical response and colour of a metal", "method": {"name": "r²SCAN", "program": "dft", "known_error": "In our tests on 21 metals, its reflectance near 633 nm missed the measured one by 4 percentage points in the median, but by 19 to 28 in copper, TiN and AuAl₂, and in an earlier test by 38 in VN."}, "notes": ["The spectrum is that of independent particles, without local fields or spin–orbit coupling. The free electrons' damping isn't calculated, but taken as 0.1 eV. The transitions between bands are smeared by 0.1 eV, and their lifetimes, which would smooth peaks and dips, are left out.", "A reflectance is a flat surface's at normal incidence, and the colour is that of its mirror reflection in daylight. They and ε are means over polarisations. The film is free-standing and has that mean ε, and the sunlight is AM1.5G. The sphere is far smaller than the wavelength, and a value for a range is a mean over photon energy.", "r²SCAN puts the filled d bands of Ag too high, so any transitions from them begin too low, in a true metal by some tenths of an eV.", "The lowest plasmon is taken as the first energy at which ε₁ rises through zero with an ε₂ under 2, or under 5 if that zero is sharp. The strongest peak of energy loss can lie far higher. Over 8 eV ε₁ often grazes zero, so the plasmon can be many eV wide, and another zero could have counted. Its energy hasn't been tested against measurement."], "values": {"unscreened_plasma_energy_of_free_electrons_eV": 7.62, "lowest_plasmon_eV": 8.98, "interband_onset_eV": null, "reflectance_percent": {"450 nm": 70, "550 nm": 63, "633 nm": 57, "650 nm": 55}, "permittivity_at_633_nm": {"ε1": 5.7, "ε2": 29}, "interband_ε2": {"0.5 eV": 18, "0.75 eV": 10, "1 eV": 5.5, "1.25 eV": 3.6, "1.5 eV": 4.5, "2 eV": 30, "3 eV": 13, "5 eV": 2.3}, "colour_CIELAB": {"L*": 83, "a*": -1, "b*": -7, "C*": 7}, "sunlight_absorbed_by_an_opaque_piece_percent": 30, "daylight_through_a_10_nm_film_percent": 14, "absorption_of_a_small_sphere_in_water_um2_per_um3": {"400 to 700 nm": 9.3, "700 to 1350 nm": 7.5}, "mean_interband_ε2_from_800_to_2500_nm": 7.1}, "structure": {"cell": {"a": 6.459}, "sites": [["Mg", "4a", 0, 0, 0], ["Ag", "8c", 0.25, 0.25, 0.25], ["Al", "4b", 0.5, 0.5, 0.5]], "relaxed_in": "r²SCAN", "starting_structure": "a calculated one from the Open Quantum Materials Database"}, "ground_state": {"method": "r²SCAN", "program": "dft", "energy_above_hull_meV_per_atom": 0, "magnetic_order": "none"}, "notes_on_the_results": {"notes": ["The mean ε₁ first rises through zero at 1.56 eV, but with an ε₂ of 6.9 that is too damped to count as a plasmon. The lowest zero that is sharp, or has little loss, is the plasmon at 8.98 eV.", "Up to 8 eV, the mean ε₂ of the transitions between bands has a local peak of 30 at 2.1 eV. It is already over 1 at 0.3 eV, the lowest energy that is looked at, so no onset is given. A clear window, in which it stays under 1 just above the plasmon, is looked for only where the plasmon lies under 5 eV.", "Between 0.5 and 5 eV, a small sphere of it in water absorbs with its most prominent peak at 1.51 eV, where its cross-section for each volume is 26 μm² per μm³ and ε is −3.8 + 6.3i. By 5 eV that cross-section has risen further, to 220. The sphere's plasmon needs ε₁ near −3.5 and a small ε₂."]}, "run_times": {"this_property": ["r²SCAN single point with independent-particle optics (4 atoms, 1,024 k-points, 47 bands, k·p interpolation between the k-points): 17 s on 4 vCPUs (AMD EPYC)."]}}